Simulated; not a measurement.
{"material": "Rh(111) on SnO₂(100) (rutile structure)", "family": "metal films on oxides and halides", "design": {"metal": "Rh(111)", "substrate": "SnO2(100)"}, "interface": "Rh(111) on SnO₂(100) (rutile structure)", "metal_structure": "fcc", "model": "A clean film on a clean face, at 0 K. It is strained to a common cell with at least six of its atoms to a layer, and never to a smaller one or a multiple of that, even where the two lattices match, so it usually meets the face at many different sites. The work of adhesion is the work to part them, or twice the metal's surface energy if that is less. The contact angle follows from it by the Young–Dupré equation.", "method": "r²SCAN+rVV10 with PAW at 450 eV, in the DFT code. The learned potential PET-MAD searched for the face's reconstruction and the film's placing, and DFT relaxed the lowest that it found, with the ceramic's lower half held and the film's outer layers rigid. There is no dipole correction. Each material's crystal and surface energy, and an insulator's band edges, were calculated once beforehand, and aren't among this design's timed runs.", "check_against_measurements": {"summary": "The work of adhesion was compared with published wetting, mostly read at second hand (Harding 1970, Ogino 1973, Li 1992, Gladkikh 2015, and others). Nearly all is of liquid drops, whose works were divided by 0.78, the median ratio of the liquids' measured tensions to the calculated surface energies. On 46 pairs, changes were 0.73 J/m² off, against 0.84 for predicting none, but changes of substrate alone were no better than predicting none, and Fe, Co and Ni on silica came out about 1 J/m² too low. So the least change is supported only for a change of metal. A single contact angle, fitted to all pairs, does better, at 0.60. Pairs that reacted in the laboratory were left out, though some are allowed here, such as Ti on MgO. The angle was not scored, and the height and the barrier are unchecked. Three pairs that were found later, on Y₂O₃ and BaTiO₃, were missed by 0.4 to 0.6 J/m², and leave those figures nearly as they are. Only 16 of the listed crystals were compared, so the rest are unchecked, as are films of Sb, Bi and compounds.", "properties": {"work of adhesion": {"bar": "missed, with an error in a change of 0.73 J/m² where at most 0.45 was allowed, and 73% of signs right where 80% were needed", "least_change_taken_as_resolved": "0.8 J/m²"}}, "failed": {"a work of adhesion's change between two substrates": "an error in a change of 0.68 J/m², against a bar of 0.45 and 0.60 for predicting no change"}}, "warnings": ["A barrier below about 1 eV may be no barrier at all, since r²SCAN's Fermi level stops near its own conduction edge, which lies up to 0.8 eV below HSE06's."], "caution": "Some of these results are doubtful; see the notes after them.", "work_of_adhesion_J_per_m2": 1.71, "work_to_part_J_per_m2": 1.71, "work_to_part_before_sides_relax_J_per_m2": 3.65, "work_to_part_by_PET_MAD_J_per_m2": 1.16, "given_back_as_sides_relax_J_per_m2": {"film": 0.16, "ceramic": 1.78}, "contact_angle_degrees": 111, "metal_surface_energy_J_per_m2": 2.67, "ceramic_surface_energy_mean_of_both_faces_J_per_m2": 1.69, "first_layer_above_highest_ceramic_atom_angstrom": 1.32, "first_layer_to_nearest_ceramic_atom": {"Rh–O": {"least_angstrom": 1.99, "mean_angstrom": 2.44, "film_atoms": 12, "film_atoms_near_the_least": 7, "near_means_within_angstrom": 0.35}, "Rh–Sn": {"least_angstrom": 2.72, "mean_angstrom": 2.98, "film_atoms": 12, "film_atoms_near_the_least": 8, "near_means_within_angstrom": 0.35}}, "in_the_top_angstrom_of_a_cell_of_the_bare_face": "1 O", "area_angstrom2": 75.9, "film_principal_strains": [0.0229, -0.0053], "angle_as_laid_between_film_shortest_in_plane_bond_and_face_shortest_repeat_degrees": 0.0, "k_mesh": [5, 2, 1], "electron_barrier_with_HSE06_edges_eV": 0.34, "ceramic_HSE06_gap_on_its_mesh_eV": 2.92, "barrier_range_over_the_middle_atoms_eV": 0.43, "barrier_definition": "The bulk's HSE06 conduction edge, lined up on the electrostatic potential at the slab's middle atoms, less the slab's r²SCAN+rVV10 Fermi level. The range is the span of those atoms' line-ups. That span is between single sites of a thin, relaxed slab, and isn't the mean's error. In 173 test designs the innermost atoms alone moved the mean by at most about 0.25 eV.", "bulk_HSE06_and_r2SCAN_edges_seconds_on_16_CPUs": 33, "structure_relaxed_by_PET_MAD": {"cell_angstrom": [[-4.746, 0.0, 0.0], [0.0, -15.987, 0.0], [0.0, 0.0, 28.344]], "elements": ["O", "O", "O", "O", "O", "Sn", "Sn", "Sn", "Sn", "Sn", "O", "O", "O", "O", "O", "O", "O", "O", "O", "O", "Sn", "Sn", "Sn", "Sn", "Sn", "O", "O", "O", "O", "O", "O", "O", "O", "O", "O", "Sn", "Sn", "Sn", "Sn", "Sn", "O", "O", "O", "O", "O", "O", "O", "O", "O", "O", "Sn", "Sn", "Sn", "Sn", "Sn", "O", "O", "O", "O", "O", "Rh", "Rh", "Rh", "Rh", "Rh", "Rh", "Rh", "Rh", "Rh", "Rh", "Rh", "Rh", "Rh", "Rh", "Rh", "Rh", "Rh", "Rh", "Rh", "Rh", "Rh", "Rh", "Rh", "Rh", "Rh", "Rh", "Rh", "Rh", "Rh", "Rh", "Rh", "Rh", "Rh", "Rh", "Rh", "Rh", "Rh", "Rh", "Rh", "Rh", "Rh", "Rh", "Rh", "Rh", "Rh", "Rh", "Rh", "Rh"], "positions_angstrom": [[-4.074, -11.191, 5.5], [-4.074, -7.993, 5.5], [-4.074, -4.796, 5.5], [-4.074, -1.598, 5.5], [-4.074, -14.388, 5.5], [-4.683, -12.789, 6.531], [-4.683, -9.592, 6.531], [-4.683, -6.394, 6.531], [-4.683, -3.197, 6.531], [-4.683, -15.987, 6.531], [-1.045, -11.191, 7.392], [-1.045, -7.993, 7.392], [-1.045, -4.796, 7.392], [-1.045, -1.598, 7.392], [-1.045, -14.388, 7.392], [-3.343, -12.79, 8.046], [-3.343, -9.592, 8.046], [-3.343, -6.395, 8.046], [-3.343, -3.197, 8.046], [-3.343, 0.0, 8.046], [-2.374, -11.191, 8.936], [-2.374, -7.994, 8.936], [-2.374, -4.796, 8.936], [-2.374, -1.599, 8.936], [-2.374, -14.388, 8.936], [-1.451, -12.79, 9.857], [-1.451, -9.592, 9.857], [-1.451, -6.395, 9.857], [-1.451, -3.197, 9.857], [-1.451, 0.0, 9.857], [-3.824, -11.206, 10.435], [-3.823, -7.977, 10.436], [-3.8, -4.802, 10.438], [-3.802, -1.598, 10.418], [-3.8, -14.381, 10.438], [-0.017, -12.798, 11.343], [0.008, -9.593, 11.328], [-0.016, -6.386, 11.344], [-0.01, -3.194, 11.31], [-0.01, -0.005, 11.309], [-0.89, -11.169, 12.339], [-0.891, -8.015, 12.337], [-0.988, -4.787, 12.169], [-0.994, -1.599, 12.142], [-0.987, -14.398, 12.17], [-3.32, -12.815, 12.86], [-3.183, -9.592, 12.71], [-3.322, -6.371, 12.863], [-3.328, -3.179, 12.816], [-3.327, -0.018, 12.814], [-2.381, -11.239, 13.752], [-2.378, -7.946, 13.753], [-2.338, -4.737, 13.716], [-2.33, -1.599, 13.7], [-2.339, -14.447, 13.716], [-1.152, -12.926, 14.445], [-0.095, -9.585, 15.09], [-1.153, -6.258, 14.444], [-1.094, -3.149, 14.36], [-1.093, -0.05, 14.36], [-5.526, -5.652, 16.35], [-3.19, -4.287, 16.291], [-5.508, -8.249, 16.364], [-3.174, -6.93, 16.383], [-5.506, -10.929, 16.36], [-3.012, -9.594, 15.844], [-5.527, -13.528, 16.348], [-3.172, -12.253, 16.383], [-5.578, -16.215, 16.326], [-3.189, -14.891, 16.29], [-5.578, -18.952, 16.327], [-3.184, -17.583, 16.288], [-2.376, -5.579, 18.514], [-4.771, -4.265, 18.482], [-2.366, -8.275, 18.495], [-4.731, -6.929, 18.524], [-2.367, -10.907, 18.492], [-4.712, -9.591, 18.539], [-2.376, -13.602, 18.514], [-4.732, -12.252, 18.522], [-2.388, -16.26, 18.498], [-4.771, -14.916, 18.482], [-2.388, -18.908, 18.498], [-4.773, -17.584, 18.471], [-3.93, -5.594, 20.657], [-1.557, -4.262, 20.657], [-3.93, -8.259, 20.657], [-1.557, -6.927, 20.657], [-3.93, -10.924, 20.657], [-1.557, -9.591, 20.657], [-3.93, -13.588, 20.657], [-1.557, -12.256, 20.657], [-3.93, -16.253, 20.657], [-1.557, -14.92, 20.657], [-3.93, -18.917, 20.657], [-1.557, -17.585, 20.657], [-5.512, -5.594, 22.844], [-3.139, -4.262, 22.844], [-5.512, -8.259, 22.844], [-3.139, -6.927, 22.844], [-5.512, -10.924, 22.844], [-3.139, -9.591, 22.844], [-5.512, -13.588, 22.844], [-3.139, -12.256, 22.844], [-5.512, -16.253, 22.844], [-3.139, -14.92, 22.844], [-5.512, -18.917, 22.844], [-3.139, -17.585, 22.844]]}, "structure_relaxed_by_DFT": {"cell_angstrom": [[-4.746, 0.0, 0.0], [0.0, -15.987, 0.0], [0.0, 0.0, 28.344]], "elements": ["O", "O", "O", "O", "O", "Sn", "Sn", "Sn", "Sn", "Sn", "O", "O", "O", "O", "O", "O", "O", "O", "O", "O", "Sn", "Sn", "Sn", "Sn", "Sn", "O", "O", "O", "O", "O", "O", "O", "O", "O", "O", "Sn", "Sn", "Sn", "Sn", "Sn", "O", "O", "O", "O", "O", "O", "O", "O", "O", "O", "Sn", "Sn", "Sn", "Sn", "Sn", "O", "O", "O", "O", "O", "Rh", "Rh", "Rh", "Rh", "Rh", "Rh", "Rh", "Rh", "Rh", "Rh", "Rh", "Rh", "Rh", "Rh", "Rh", "Rh", "Rh", "Rh", "Rh", "Rh", "Rh", "Rh", "Rh", "Rh", "Rh", "Rh", "Rh", "Rh", "Rh", "Rh", "Rh", "Rh", "Rh", "Rh", "Rh", "Rh", "Rh", "Rh", "Rh", "Rh", "Rh", "Rh", "Rh", "Rh", "Rh", "Rh", "Rh", "Rh"], "positions_angstrom": [[-4.074, -11.191, 5.5], [-4.074, -7.993, 5.5], [-4.074, -4.796, 5.5], [-4.074, -1.598, 5.5], [-4.074, -14.388, 5.5], [-4.683, -12.789, 6.531], [-4.683, -9.592, 6.531], [-4.683, -6.394, 6.531], [-4.683, -3.197, 6.531], [-4.683, -15.987, 6.531], [-1.045, -11.191, 7.392], [-1.045, -7.993, 7.392], [-1.045, -4.796, 7.392], [-1.045, -1.598, 7.392], [-1.045, -14.388, 7.392], [-3.343, -12.79, 8.046], [-3.343, -9.592, 8.046], [-3.343, -6.395, 8.046], [-3.343, -3.197, 8.046], [-3.343, 0.0, 8.046], [-2.374, -11.191, 8.936], [-2.374, -7.994, 8.936], [-2.374, -4.796, 8.936], [-2.374, -1.599, 8.936], [-2.374, -14.388, 8.936], [-1.451, -12.79, 9.857], [-1.451, -9.592, 9.857], [-1.451, -6.395, 9.857], [-1.451, -3.197, 9.857], [-1.451, 0.0, 9.857], [-3.832, -11.204, 10.405], [-3.831, -7.98, 10.405], [-3.805, -4.805, 10.41], [-3.81, -1.599, 10.389], [-3.805, -14.38, 10.41], [-0.012, -12.797, 11.337], [0.016, -9.592, 11.322], [-0.012, -6.388, 11.336], [-0.006, -3.193, 11.302], [-0.006, -0.004, 11.302], [-0.896, -11.166, 12.309], [-0.896, -8.019, 12.309], [-0.99, -4.789, 12.141], [-0.996, -1.599, 12.115], [-0.99, -14.395, 12.141], [-3.32, -12.805, 12.836], [-3.182, -9.593, 12.701], [-3.32, -6.379, 12.837], [-3.327, -3.181, 12.788], [-3.327, -0.016, 12.788], [-2.371, -11.238, 13.743], [-2.371, -7.947, 13.741], [-2.34, -4.736, 13.7], [-2.331, -1.598, 13.687], [-2.34, -14.448, 13.7], [-1.136, -12.912, 14.393], [-0.131, -9.589, 14.93], [-1.138, -6.272, 14.395], [-1.077, -3.153, 14.306], [-1.077, -0.044, 14.305], [-5.517, -5.655, 16.286], [-3.19, -4.288, 16.27], [-5.484, -8.289, 16.311], [-3.171, -6.915, 16.309], [-5.485, -10.89, 16.31], [-3.082, -9.589, 15.835], [-5.518, -13.524, 16.286], [-3.172, -12.263, 16.309], [-5.566, -16.231, 16.268], [-3.19, -14.891, 16.27], [-5.566, -18.936, 16.268], [-3.182, -17.583, 16.275], [-2.358, -5.589, 18.456], [-4.761, -4.263, 18.428], [-2.35, -8.266, 18.437], [-4.728, -6.933, 18.46], [-2.35, -10.913, 18.437], [-4.71, -9.589, 18.502], [-2.358, -13.59, 18.456], [-4.728, -12.246, 18.46], [-2.377, -16.254, 18.439], [-4.761, -14.916, 18.428], [-2.377, -18.911, 18.439], [-4.767, -17.583, 18.419], [-3.92, -5.592, 20.592], [-1.547, -4.26, 20.592], [-3.92, -8.257, 20.592], [-1.547, -6.925, 20.592], [-3.92, -10.922, 20.592], [-1.547, -9.589, 20.592], [-3.92, -13.586, 20.592], [-1.547, -12.254, 20.592], [-3.92, -16.25, 20.592], [-1.547, -14.918, 20.592], [-3.92, -18.915, 20.592], [-1.547, -17.583, 20.592], [-5.502, -5.592, 22.78], [-3.129, -4.26, 22.78], [-5.502, -8.257, 22.78], [-3.129, -6.925, 22.78], [-5.502, -10.922, 22.78], [-3.129, -9.589, 22.78], [-5.502, -13.586, 22.78], [-3.129, -12.254, 22.78], [-5.502, -16.251, 22.78], [-3.129, -14.918, 22.78], [-5.502, -18.915, 22.78], [-3.129, -17.583, 22.78]]}, "notes_on_the_results": {"warnings": ["This interface has reacted: the film has pulled 1 O out of place, breaking each one's shortest bond to the ceramic. So these works are not those of an intact interface."]}, "run_times": ["search of a film's placings with PET-MAD (108 atoms): 123 s on 16 vCPUs (AMD EPYC).", "r²SCAN+rVV10 relaxation of a slab, 5 runs (48 to 108 atoms): 41 to 555 s each on 16 vCPUs (AMD EPYC, Intel Xeon).", "r²SCAN+rVV10 levels of a slab (108 atoms): 98 s on 16 vCPUs (Intel Xeon)."]}